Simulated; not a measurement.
{"formula": "Fe2NiIr6", "space_group": "P4_2/mnm", "property": "Mössbauer parameters", "of": {"nucleus": "193Ir"}, "method": {"name": "r²SCAN", "program": "dft", "known_error": "These runs use the DFT code's usual PAW data, as the ground state did."}, "notes": ["The hyperfine field rests on the calculated magnetic order, leaves out its orbital and dipolar parts, which can be as large, and isn't given as a value. It has hardly been tested at this nucleus, and may be several times off.", "Spin–orbit coupling is left out, which can move the gradients at and beside Ir. In our tests it moved some heavy elements' by next to nothing, and Bi's in Bi₂Se₃ by over half.", "The gradients are those of the magnetic state, whose order, uneven filling of the orbitals or slight distortion can give a site a gradient or an asymmetry that the structure's symmetry forbids.", "The remaining notes are on the crystal's structure and ground state.", "r²SCAN puts the magnetic metals Cr, Fe and Co too low in energy beside many of their compounds, so one that has been made can seem unstable, most of all where that element is among its competing phases.", "r²SCAN can give a metal moments that are too large, or that the real one lacks, and can choose the wrong order."], "values": {"sites": {"Ir1": {"isomer_shift_mm_per_s": 0.45, "quadrupole_splitting_mm_per_s": 1.31, "Vzz_1e21_V_per_m2": 7.87, "asymmetry": 0.72, "Vzz_axis": "at right angles to c", "contact_hyperfine_field_T": null}, "Ir2": {"isomer_shift_mm_per_s": 0.35, "quadrupole_splitting_mm_per_s": 0.85, "Vzz_1e21_V_per_m2": 5.53, "asymmetry": 0.03, "Vzz_axis": "at right angles to c", "contact_hyperfine_field_T": null}}, "mean_isomer_shift_mm_per_s": 0.38}, "structure": {"cell": {"a": 7.946, "c": 3.827}, "sites": [["Fe", "4f", 0.33, 0.33, 0], ["Ni", "2a", 0, 0, 0], ["Ir", "4g", 0.3399, 0.6601, 0], ["Ir", "8i", 0.0062, 0.6697, 0]], "relaxed_in": "r²SCAN", "starting_structure": "a calculated one from the Alexandria database"}, "ground_state": {"method": "r²SCAN", "program": "dft", "energy_above_hull_meV_per_atom": 50, "magnetic_order": "antiferromagnetic"}, "notes_on_the_results": {"notes": ["The parameters are for atoms at rest. Velocities are for the γ ray of 73 keV. The splitting has the sign of eQVzz, for the ground level's tabulated quadrupole moment Q of +751 mb (Stone, IAEA, INDC(NDS)-0833, 2021). A site's number counts its element's sites in the structure's order.", "At Ir1 the calculation gives a contact hyperfine field of size 45.6 T.", "At Ir2 the calculation gives a contact hyperfine field of size 15.8 T.", "By Löwdin's projections in the DFT code, Ir1's d orbitals hold 7.96 electrons, and dxy + dx²−y² − (dxz + dyz)/2 − dz² is −0.05, with z along the axis of Vzz; Ir2's d orbitals hold 7.96 electrons, and dxy + dx²−y² − (dxz + dyz)/2 − dz² is −0.04, with z along the axis of Vzz. These counts move charge from anions to cations, so they compare only between sites with like neighbours, and to about 0.03 electron. A positive imbalance makes Vzz more positive, but uneven p orbitals, which aren't counted, often outweigh it.", "The isomer shift is against Ir metal, from the density at the nucleus by a straight line that is fitted to the measured shifts of 7 sites. So few sites make the known error itself unsure, and five of them are complex ions, which we calculated in salts of our own choice."]}, "run_times": {"this_property": ["r²SCAN single point with electric field gradients (18 atoms, 792 k-points, spin-polarised): 8.6 min on 16 vCPUs (Intel Xeon).", "r²SCAN single point with electric field gradients on a coarser k-mesh as a check (18 atoms, 400 k-points, spin-polarised): 4.6 min on 4 vCPUs (Intel Xeon).", "r²SCAN single point (18 atoms, 400 k-points, spin-polarised): 95 s on 16 vCPUs (AMD EPYC).", "Together these used 3.0 vCPU-hours."]}}